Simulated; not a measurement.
{"step": "Cu(dmap)2* → Cu(CH3N(CH3)CH2C(CH3)O)(dmap)* + H*", "covered_by": "dmap*, 2 in the cell, or 1.1 a nm²", "abbreviations": {"dmap": "1-dimethylamino-2-propoxide, C5H12NO"}, "face": "θ-CuAl₂(001)", "about": "Part of a network of reactions for the thermal atomic layer deposition of CuAl2 on itself. The slab was cut from the crystal at rev-vdW-DF2's lattice (a = 6.044, c = 4.870 Å), and is 7.1 Å thick, with its lowest 55% of atoms held and Al outermost. In rev-vdW-DF2 it had the lowest surface energy of 29 endings of 9 low-index faces that aren't polar, each in its smallest cell, at chemical potentials midway between those of the film's equilibria with its two neighbouring solids. In rev-vdW-DF2's tests of this slab with Cl, CO and an adatom, a finer k-mesh than the energies' moved an energy of adsorption by up to 0.07 eV (5.8%), a wider cell (where the site was the same) by 0.02 eV (1.8%), and more held layers by 0.10 eV (8.0%), where the percentages are of those energies' mean size. The film is taken to be this form of the crystal, though it may grow in another, or be amorphous.", "method": "Plane-wave PAW DFT in our DFT code. rev-vdW-DF2 made the structures and vibrations, from starts that learned potentials proposed, and r²SCAN+rVV10, optB88-vdW and RPBE are single points on those structures. optB88-vdW is close kin to rev-vdW-DF2, so their agreement shows little. RPBE has no dispersion, so it binds large fragments too weakly, to the slab and to each other. A star marks what is adsorbed. Energies are electronic, with no zero-point energy unless they say so. PET-MAD ran with D3 dispersion. The slab is Al80Cu30, with its lowest 60 atoms held, in a cell of 1.83 nm² by 25 Å, with a dipole correction. Its k-mesh is 2×2 shifted for structures and 3×3 for energies, which are extrapolated from a Gaussian smearing of 0.2 eV. Each energy had a search for lower electronic states. rev-vdW-DF2's also tested for a magnet, and the other methods have spin only where it found one. In a bond or a structure the slab's atoms are marked (s) and the layer's (l), and z is from the slab's highest atom under the layer alone. Atoms count as bonded within 1.22 times the sum of their covalent radii plus 0.1 Å, and hollows of different stacking aren't told apart. Wavenumbers are with the slab held still, so by the reduced mass the stretch of a bond to one of its atoms is too low, by up to about half where that atom is much the lighter. The layer is held still too, so the stretch of a heavy atom's bond to one of its light atoms can be several times too low. The layer's copies are spectators, and whatever the equation names is added to them. Every structure has that same count, which stay whole on the slab but are arranged anew, and its energy is taken against the layer alone, as its own search arranged it, which needn't be the lowest way. What is added can squeeze the spectators into the rest of a small cell, which can cost more than on a wide face at this coverage. Only a metal atom that is added, bare or in a complex, may bond to spectators, and not if one of its ligands is their like. Any other bond to one counts as another species, and so as another step. Whether such a layer would form, or last at a process's temperature, isn't tested here. Each reactant and product is at its lowest found, in a cell of its own with the whole layer. But Cu(dmap)2* was sought by landing the free molecule, so a lower form may lie behind a barrier. A path may pass through such a form, and the values still count from the given one.", "the_layer_alone_in_rev-vdW-DF2": {"copies_by_their_bonds": {"N to 1 Al; O to 2 Al": 2}, "it_rebuilds_the_face": "It moves atoms of the slab by up to about 0.8 Å."}, "search": "The learned potential PET-MAD began 18 scans and 40 guesses with the bonds half made, tried tops in 64 further arrangements of the spectators, and refined the lowest. A further search put DFT's top on the clean face among the spectators. DFT tried only the lowest few paths, and a lower one may exist. Moves between sites, of the spectators too, are taken to be faster than the step.", "known_errors": ["Against 15 barriers of small molecules on Ru, Rh, Ir and NiAl, derived from measurements (three are those of functionals that match molecular beams, one of them RPBE), the mean absolute error was 0.41 eV (46% of the mean size) in rev-vdW-DF2, 0.50 (55%) in r²SCAN+rVV10, 0.35 (39%) in optB88-vdW and 0.16 (18%) in RPBE. On average rev-vdW-DF2 put the 7 from the gas 0.56 eV (77%) too low, the 5 splittings on the surface 0.29 eV (31%) too low and the 3 recombinations 0.28 eV (22%) too high. In rev-vdW-DF2, 29 differences between them of over 0.2 eV (0.87 on average) were 58% off, and 86% had the right sign. So rev-vdW-DF2 missed our pass mark (0.2 eV and 25%, with differences under 50% off and 85% right in sign). RPBE met it. Trends between faces are barely tested. No measured case had a halogen, a precursor or a large ligand, or was on Mo or a silicide.", "In all 26 whole reactions that were checked against tabulated enthalpies (of metal halides, carbonyls and RuO₄), all four methods put the way from the gaseous precursor to the film too far uphill, by a mean 1.6 to 1.9 eV a molecule (47% to 57% of the mean size). Their spread doesn't show this error, and how it's shared among the steps is unknown.", "That check is of clean faces. Among spectators only two values were checked, water's binding among O on Ru and CO's barrier to burning among O on Rh (with 0.44 of a layer, against the measured 0.5), and the mean absolute error was 0.18 eV (20% of the mean size) in rev-vdW-DF2, 0.33 (37%) in r²SCAN+rVV10, 0.18 (21%) in optB88-vdW and 0.27 (30%) in RPBE. These are too few for a pass.", "A lower arrangement may exist. A fragment that is no step's reactant has seldom had such a start.", "Of 161 random states and tops on covered faces, a search twice as long from another seed found one lower by over 0.1 eV for 29 (18%), by 1.12 eV at most, and only a higher one for 25. It found one for 1 of the 2 that had none.", "In 14 random cases with no spin in the narrower cells, VASP's r²SCAN+rVV10 gave the saddles' heights over their two ends within 0.008 eV of this program's on average (1.0% of their mean size), and 0.04 eV at worst."], "outcome": "The top is a saddle that was converged on DFT's forces, with a negative curvature along its mode. DFT relaxations from its two sides gave the structures before and after it. Those could stop at 0.05 eV/Å, so either may be a shelf and no true minimum.", "top_above_the_reactants_eV": {"covered": {"rev-vdW-DF2": 1.53, "r²SCAN+rVV10": 1.59, "optB88-vdW": 1.5, "RPBE": 1.6, "range": "0.10 eV, 6% of their mean size (0.09 eV without RPBE)"}, "clean": {"rev-vdW-DF2": 1.51, "r²SCAN+rVV10": 1.81, "optB88-vdW": 1.43, "RPBE": 1.34}}, "top_above_the_free_molecule_eV": {"covered": {"rev-vdW-DF2": -2.75, "r²SCAN+rVV10": -2.7, "optB88-vdW": -3.17, "RPBE": -0.12, "range": "3.05 eV, 140% of their mean size (0.47 eV without RPBE)", "signs": "agree"}, "clean": {"rev-vdW-DF2": -3.34, "r²SCAN+rVV10": -3.24, "optB88-vdW": -3.59, "RPBE": -1.3}}, "rise_of_the_top_from_the_clean_face_eV": {"rev-vdW-DF2": 0.58, "r²SCAN+rVV10": 0.55, "optB88-vdW": 0.42, "RPBE": 1.18, "range": "0.76 eV, 111% of their mean size (0.16 eV without RPBE)", "signs": "agree"}, "entrance": "PET-MAD pressed the molecule through the layer onto the slab and lifted it off in several ways, and DFT relaxed only the highest point of the lowest one or two, with the height of its centre held and springs that keep its bonds from stretching far, which can raise it. A point whose layer then moved by over 0.8 Å is passed over, so the easiest way in may be lower. It lay 4.5 Å from the slab, and at -0.28 eV against the free molecule in rev-vdW-DF2. So no clear barrier over the gas was seen, but the potential may hide one further in. The layer moved by up to 0.4 Å in that relaxation, so a point further in may lie higher.", "rates": {"about": "By transition-state theory, at kT/h over the highest in free energy of the top and the two sides, with no tunnelling, diffusion or count of equivalent paths. Where two fragments meet, a constant is per site, and is to be multiplied by both coverages. The adsorbate's atoms vibrate harmonically on a rigid slab, with imaginary modes and those under 50 cm⁻¹ raised to that, which understates the entropy of what is loosely bound. They leave out the layer's own vibrations and the entropy of its arrangements. The products apart have no energy here, so no rise to them is counted.", "°C": [200, 300, 400], "forward": {"rev-vdW-DF2_zero_point_change_to_the_top_eV": -0.25, "rev-vdW-DF2_prefactor_over_the_top_at_300_°C_per_s": "9.0e+12", "log10_rate_constant_per_s": {"rev-vdW-DF2": [-0.8, 1.7, 3.5], "r²SCAN+rVV10": [-1.4, 1.2, 3.0], "optB88-vdW": [-0.5, 2.0, 3.7], "RPBE": [-1.5, 1.1, 2.9], "range": [1.0, 0.9, 0.8], "range_without_RPBE": [0.9, 0.8, 0.7]}}, "from_the_gas": {"about": "Of an ideal gas that is trapped at every collision, and then either leaves or takes this step, on 15 sites a nm². It assumes a free way to where the path begins, which may be a ready hole in the layer, so the real chance may be orders of magnitude lower.", "collisions_per_site_and_s_at_10_Pa": [4900.0, 4500.0, 4100.0], "log10_chance_per_collision_if_the_way_in_is_free": {"rev-vdW-DF2": [0.0, 0.0, 0.0], "r²SCAN+rVV10": [0.0, 0.0, 0.0], "optB88-vdW": [0.0, 0.0, 0.0], "RPBE": [-3.6, -4.0, -4.2], "range": [3.6, 4.0, 4.2], "range_without_RPBE": [0.0, 0.0, 0.0]}}}, "in_rev-vdW-DF2": {"apart": {"Cu(dmap)2*": "Cu to 3 Al; O to 1 Al (×2); N to 1 Al"}, "along_the_path": {"before": {"eV_against_the_top_on_the_structures_mesh": -1.55, "parting_C25–H26_Å": 1.11, "bonded": "Cu to 3 Al; O to 1 Al (×2); N to 1 Al"}, "top": {"eV_against_the_top_on_the_structures_mesh": 0.0, "parting_C25–H26_Å": 2.04, "bonded": "Cu to 3 Al; O to 1 Al (×2); N to 1 Al; H to 1 Al"}, "after": {"eV_against_the_top_on_the_structures_mesh": -0.08, "parting_C25–H26_Å": 2.71, "bonded": "Cu to 3 Al; O to 1 Al (×2); N to 1 Al; H to 1 Al"}}, "at_the_top": {"bonds_to_the_slab_Å": {"Cu1–Al(s)": [2.31, 2.56, 2.91], "O8–Al(s)": [1.83], "N12–Al(s)": [2.26], "H26–Al(s)": [1.73], "O27–Al(s)": [1.86]}, "own_bonds_Å": {"C2–C6": 1.53, "Cu1–O8": 2.19, "C6–O8": 1.41, "C6–C9": 1.54, "C9–N12": 1.5, "N12–C13": 1.48, "N12–C17": 1.48, "C21–C25": 1.49, "Cu1–O27": 2.21, "C25–O27": 1.35, "C25–C28": 1.5, "Cu1–N31": 2.12, "C28–N31": 1.48, "N31–C32": 1.48, "N31–C36": 1.47}, "bader_charge_e": -2.72, "bader_charges_e": {"Cu1": -0.33, "C2": 0.02, "C6": 0.55, "O8": -1.33, "C9": 0.26, "N12": -1.07, "C13": 0.28, "C17": 0.27, "C21": 0.01, "C25": 0.58, "O27": -1.33, "C28": 0.3, "N31": -0.94, "C32": 0.28, "C36": 0.32}, "work_function_eV": {"the_layer_alone": 2.5, "with_it": 2.07}, "moment_of_the_cell_μB": 0.65, "wavenumbers_cm-1": "484i 57 71 73 78 97 97 110 117 129 138 150 167 169 183 191 203 211 215 232 251 261 264 273 286 298 311 327 344 349 398 423 448 451 463 471 501 505 557 563 676 806 815 843 858 898 923 938 941 974 977 986 1001 1012 1047 1050 1071 1081 1084 1102 1116 1140 1148 1157 1180 1207 1222 1232 1254 1256 1284 1323 1327 1330 1341 1364 1377 1380 1395 1402 1403 1407 1410 1417 1419 1422 1428 1429 1432 1433 1443 1444 1449 1453 2784 2805 2844 2851 2860 2863 2866 2872 2886 2895 2931 2957 2963 2976 2985 2987 2988 2991 3011 3016 3022 3039 3043", "to_the_nearest_spectators_Å": ["H7–H(l) 2.08", "H24–H(l) 2.16"], "structure_Å": "Cu1 0.00 0.00 1.54; C2 2.79 -0.08 4.13; H3 1.87 -0.52 4.53; H4 3.61 -0.31 4.83; H5 2.66 1.01 4.08; C6 3.09 -0.65 2.74; H7 4.11 -0.33 2.44; O8 2.17 -0.13 1.80; C9 3.07 -2.19 2.84; H10 3.15 -2.48 3.90; H11 2.10 -2.54 2.46; N12 4.15 -2.93 2.11; C13 4.03 -4.34 2.53; H14 4.19 -4.42 3.63; H15 4.79 -4.95 2.01; H16 3.04 -4.73 2.27; C17 5.50 -2.47 2.51; H18 5.70 -1.46 2.13; H19 6.25 -3.14 2.07; H20 5.59 -2.48 3.62; C21 -1.01 -3.93 3.16; H22 -1.80 -4.15 3.90; H23 -0.02 -4.17 3.62; H24 -1.12 -4.61 2.29; C25 -1.05 -2.52 2.70; H26 -2.74 -2.77 1.57; O27 -0.21 -2.20 1.70; C28 -1.14 -1.46 3.77; H29 -0.19 -1.48 4.36; H30 -1.96 -1.69 4.48; N31 -1.28 -0.09 3.22; C32 -2.68 0.12 2.79; H33 -2.77 1.09 2.29; H34 -3.36 0.07 3.67; H35 -2.96 -0.67 2.08; C36 -0.94 0.92 4.23; H37 -1.61 0.85 5.12; H38 0.10 0.80 4.55; H39 -1.06 1.92 3.78; Al(s) -0.70 0.80 -0.52; Al(s) 2.03 -0.18 -0.02; Al(s) -0.40 -2.35 -0.14; Al(s) 3.97 -2.58 -0.12; Al(s) -3.38 -2.82 -0.03; H(l) 4.25 1.75 2.45; H(l) -2.35 -6.30 2.80"}}, "notes": ["Cu(dmap)2* is bound differently on the clean face (Cu to 4 Al and 1 Cu; O to 1 Al; N to 1 Al; O to 2 Al), so the two faces' values are of unlike states.", "The two faces' tops are bound in unlike ways, so their difference includes a change of path."], "doubts": ["Some of these results are doubtful; see the notes after them."], "notes_on_the_results": {"doubts": ["Cu(dmap)2*, with the layer, moves an atom of the slab by about 0.76 Å, so it doesn't simply lie on the face as that was cut.", "Cu(dmap)2* on the clean face is 0.27 eV higher in rev-vdW-DF2 in the lowest pose found with no bond past the usual limit.", "The top, with the layer, moves an atom of the slab by about 0.78 Å, so it doesn't simply lie on the face as that was cut."]}, "run_times": ["a search for a fragment's layers with the learned potential PET-MAD (300 atoms): 11,188 s on 16 vCPUs (AMD EPYC).", "anneals by molecular dynamics, and relaxations with a learned potential, and not DFT (148 atoms): 99 s on one shared H100.", "relaxations with a learned potential, and not DFT (148 atoms): 2 s on one shared H100.", "rev-vdW-DF2 relaxation of a slab in our DFT code, 5 runs (148 atoms): 254 to 300 s each on 16 vCPUs (AMD EPYC).", "rev-vdW-DF2 single point on a slab in our DFT code, with a search for lower electronic states, 4 runs (148 to 187 atoms): 111 to 733 s each on 16 vCPUs (AMD EPYC, Intel Xeon).", "a search for a fragment's poses with the learned potential PET-MAD (149 atoms): 1,717 s on 16 vCPUs (AMD EPYC).", "a search for a step's saddles with the learned potential PET-MAD, 3 runs (149 to 187 atoms): 636 to 3,551 s each on 16 vCPUs (AMD EPYC, Intel Xeon).", "a search for a fragment's poses among spectators with the learned potential PET-MAD (187 atoms): 2,878 s on 16 vCPUs (Intel Xeon).", "rev-vdW-DF2 search for a saddle and its ends in our DFT code, with the learned potential PET-MAD choosing the steps, 3 runs (187 atoms): 1,312 to 2,108 s each on 16 vCPUs (AMD EPYC).", "r²SCAN+rVV10 single point on a slab in our DFT code, with a search for lower electronic states (148 atoms): 509 s on 16 vCPUs (Intel Xeon).", "optB88-vdW single point on a slab in our DFT code, with a search for lower electronic states (148 atoms): 352 s on 16 vCPUs (Intel Xeon).", "RPBE single point on a slab in our DFT code, with a search for lower electronic states (148 atoms): 221 s on 16 vCPUs (Intel Xeon).", "r²SCAN+rVV10 single point on a slab in our DFT code, with a search for lower electronic states, 2 runs (187 atoms): 247 to 465 s each on 32 vCPUs (AMD EPYC, Intel Xeon).", "optB88-vdW single point on a slab in our DFT code, with a search for lower electronic states, 2 runs (187 atoms): 140 to 332 s each on 32 vCPUs (AMD EPYC, Intel Xeon).", "RPBE single point on a slab in our DFT code, with a search for lower electronic states, 2 runs (187 atoms): 145 to 275 s each on 32 vCPUs (AMD EPYC, Intel Xeon).", "rev-vdW-DF2 force constants of an adsorbate by finite differences in our DFT code, 14 runs (187 atoms): 816 to 4,026 s each on 16 vCPUs (AMD EPYC, Intel Xeon).", "rev-vdW-DF2 single point on a slab in our DFT code, with a search for lower electronic states (187 atoms): 418 s on 32 vCPUs (Intel Xeon)."]}